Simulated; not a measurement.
{"formula": "In2Te3", "space_group": "R-3m", "property": "phonon spectrum", "method": {"name": "harmonic phonons by finite displacements in r²SCAN+rVV10", "program": "Our DFT code for the forces and phonopy 4.13 for the interpolation, with our own scripts for the force constants and sums", "known_error": "In our tests of r²SCAN, 11 of 136 crystals with a measured structure had an imaginary mode, and in 7 crystals whose lowest mode was at 20i to 73i cm⁻¹, VASP's lay within 9 cm⁻¹ of it."}, "notes": ["The force constants are from frozen waves at 8 distinct wavevectors, on a superlattice that is at least 17 Å across.", "The electrons are smeared by 0.15 eV, which weakens any anomaly that comes from the Fermi surface.", "The zone's boundary is listed only where a wave doubles the cell.", "In a metal an imaginary mode can depend on the functional: in our test on a compound without moments, one of about 70i cm⁻¹ in r²SCAN was a real 75 in PBEsol.", "The k-points can move a metal's low modes far: in our tests a denser mesh raised one by half in one metal, and made a large imaginary one real in another.", "The dispersion's lines are in the reciprocal axes of the conventional cell, and run from Γ up to the wave that doubles the primitive cell. A point with * is interpolated, which is least sure for the lowest branches, and can make a real mode imaginary.", "A negative frequency is an imaginary one.", "Wavevectors q are in the reciprocal axes of the conventional cell.", "The values leave out spin–orbit coupling.", "The remaining notes are on the crystal's structure and ground state.", "A real form can lie above another if it is made at high pressure or temperature. DFT can also misrank two forms, as r²SCAN puts rutile above anatase, and hcp Co above bcc."], "caution": "Some of these results are doubtful; see the notes after them.", "values": {"has_imaginary_modes": true, "most_imaginary_frequency_cm-1": -38, "most_imaginary_at": "q = (0, 0, 3/2)", "highest_frequency_cm-1": 157, "optical_frequencies_at_gamma_cm-1": [-37, -37, 42, 42, 78, 110, 126, 126, 136, 136, 145, 156], "frequencies_at_zone_boundary_cm-1": {"q = (0, 0, 3/2)": [-38, -38, 24, 24, 24, 33, 33, 67, 116, 130, 130, 131, 131, 143, 157], "q = (1/2, 0, 1/2)": [-12, 29, 46, 47, 54, 57, 84, 93, 101, 132, 138, 139, 141, 147, 153], "q = (0, 1/2, 1)": [30, 36, 42, 47, 48, 58, 81, 92, 104, 134, 136, 137, 143, 146, 156]}, "dispersion_cm-1": {"(ζ, 0, 0)": {"ζ = 0": [-37, -37, 0, 0, 0, 42, 42, 78, 110, 126, 126, 136, 136, 145, 156], "ζ = 3/8*": [17, 42, 45, 45, 50, 51, 79, 96, 100, 133, 133, 135, 137, 147, 156], "ζ = 3/4": [-23, 34, 39, 42, 49, 55, 72, 84, 103, 128, 130, 133, 135, 149, 150], "ζ = 1*": [-38, -38, 18, 18, 20, 37, 37, 69, 114, 128, 128, 133, 133, 144, 157], "ζ = 9/8*": [-33, 17, 23, 28, 41, 44, 51, 68, 111, 127, 127, 135, 138, 145, 149], "ζ = 3/2": [30, 36, 42, 47, 48, 58, 81, 92, 104, 134, 136, 137, 143, 146, 156]}, "(ζ, ζ, 0)": {"ζ = 0": [-37, -37, 0, 0, 0, 42, 42, 78, 110, 126, 126, 136, 136, 145, 156], "ζ = 1/6*": [20, 35, 48, 48, 54, 56, 70, 89, 100, 126, 129, 137, 141, 147, 149], "ζ = 1/4": [38, 43, 45, 56, 58, 75, 77, 92, 96, 128, 132, 142, 145, 146, 147], "ζ = 1/3*": [44, 47, 47, 54, 56, 82, 86, 91, 92, 129, 133, 141, 141, 148, 148], "ζ = 1/2": [30, 36, 42, 47, 48, 58, 81, 92, 104, 134, 136, 137, 143, 146, 156]}, "(0, 0, ζ)": {"ζ = 0": [-37, -37, 0, 0, 0, 42, 42, 78, 110, 126, 126, 136, 136, 145, 156], "ζ = 3/8*": [-37, -37, 6, 6, 9, 41, 41, 76, 111, 126, 126, 135, 135, 145, 156], "ζ = 3/4*": [-37, -37, 13, 13, 16, 39, 39, 72, 113, 127, 127, 134, 134, 144, 157], "ζ = 9/8*": [-38, -38, 20, 20, 22, 36, 36, 68, 115, 129, 129, 133, 133, 144, 157], "ζ = 3/2": [-38, -38, 24, 24, 24, 33, 33, 67, 116, 130, 130, 131, 131, 143, 157]}}, "density_of_states": {"bin_width_cm-1": 10, "percent_of_modes": [0, 2, 3, 7, 13, 11, 3, 4, 4, 7, 3, 0, 6, 15, 16, 4], "percent_imaginary": 2.0}, "mean_frequency_cm-1": null, "zero_point_energy_meV_per_atom": null, "vibrational_entropy_J_per_K_mol_atoms": null, "isochoric_heat_capacity_J_per_K_mol_atoms": null}, "structure": {"cell": {"a": 4.265, "c": 29.464}, "sites": [["In", "6c", 0, 0, 0.3998], ["Te", "3a", 0, 0, 0], ["Te", "6c", 0, 0, 0.2163]], "relaxed_in": "r²SCAN+rVV10", "starting_structure": "a calculated one from the Materials Project"}, "ground_state": {"method": "r²SCAN+rVV10", "program": "our DFT code", "energy_above_hull_meV_per_atom": 50, "magnetic_order": "none"}, "notes_on_the_results": {"notes": ["The imaginary modes weren't calculated again with more k-points, although too few can make one where the bands are steep.", "There are imaginary modes at 4 of the 8 wavevectors that were calculated. The lowest calculated mode is 38i cm⁻¹ at q = (0, 0, 3/2). It has 97% of its kinetic energy on Te, and moves the atoms mostly perpendicular to c. Te moves furthest. So the crystal, as calculated, would distort at 0 K, unless zero-point motion prevents it. Heat can make such a structure stable, which harmonic phonons can't show.", "The sums over the modes don't count as values, since they need every mode to be real. With every imaginary mode, which is 2.0% of all, taken as a real one of the same size, the sums over the zone give a mean frequency of 91 cm⁻¹, a zero-point energy of 16.8 meV per atom, and at 298 K an entropy of 49.8 and a heat capacity of 24.5 J/(K·mol of atoms). The lowest gap in the spectrum runs from 116 to 125 cm⁻¹.", "The remaining notes are on the crystal's structure and ground state.", "The crystal lies 50 meV per atom above another structure of this formula, one from our own calculations in space group Cc."]}, "run_times": {"this_property": ["Our DFT code, r²SCAN+rVV10 single point (5 atoms, 800 k-points): 20 s on 4 vCPUs (AMD EPYC).", "Our DFT code, r²SCAN+rVV10 single point, 39 runs: from 22 s (5 atoms, 800 k-points) to 3.2 min (20 atoms, 200 k-points) on 16 vCPUs, summing to 47 min.", "phonopy, phonon spectrum and thermal properties from given force constants (5 atoms): 2 s on 4 vCPUs (AMD EPYC).", "phonopy, phonon density of states from given force constants (5 atoms): 2 s on 4 vCPUs (AMD EPYC).", "phonopy, phonon dispersion from given force constants (5 atoms): 1 s on 4 vCPUs (AMD EPYC).", "Together these used 12 vCPU-hours."]}}